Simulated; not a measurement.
{"formula": "BaAu6Ge3", "space_group": "R3", "property": "Mössbauer parameters", "of": {"nucleus": "197Au"}, "method": {"name": "r²SCAN", "program": "dft", "known_error": "Those of linear gold(I) were 11 to 38% too small, and those of square-planar gold(III) up to 1.9 mm/s off, most of all where the measured one is near zero."}, "notes": ["Spin–orbit coupling is left out, which can move the gradients at and beside Au. In our tests it moved some heavy elements' by next to nothing, and Bi's in Bi₂Se₃ by over half.", "Where the asymmetry is near 1, the signs and Vzz's axis say little.", "The line was fitted to shifts from −1.47 to +2.45 mm/s, so one outside that range may be further off."], "structure": {"cell": {"a": 6.762, "c": 16.789}, "sites": [["Ba", "3a", 0, 0, 0], ["Au", "9b", 0.0099, 0.2586, 0.1764], ["Au", "9b", 0.1659, 0.3853, 0.3565], ["Ge", "3a", 0, 0, 0.298], ["Ge", "3a", 0, 0, 0.5446], ["Ge", "3a", 0, 0, 0.8103]], "relaxed_in": "r²SCAN", "starting_structure": "a calculated one from the Alexandria database"}, "values": {"sites": {"Au1": {"isomer_shift_mm_per_s": null, "quadrupole_splitting_mm_per_s": -1.99, "Vzz_1e21_V_per_m2": -16.7, "asymmetry": 0.89, "Vzz_axis": "at 62° to its shortest bond (to Ge)"}, "Au2": {"isomer_shift_mm_per_s": null, "quadrupole_splitting_mm_per_s": -3.33, "Vzz_1e21_V_per_m2": -27.4, "asymmetry": 0.97, "Vzz_axis": "towards a neighbouring Ge"}}}, "ground_state": {"method": "r²SCAN", "program": "dft", "energy_above_hull_meV_per_atom": 119, "magnetic_order": "none"}, "notes_on_the_results": {"notes": ["The parameters are for atoms at rest. Velocities are for the γ ray of 77.3 keV. The splitting has the sign of eQVzz, for the ground level's tabulated quadrupole moment Q of +547 mb (Stone, IAEA, INDC(NDS)-0833, 2021). A site's number counts its element's sites in the structure's order.", "At Au1 the isomer shift comes out as +2.82 mm/s.", "At Au2 the isomer shift comes out as +3.45 mm/s.", "By Löwdin's projections in the DFT code, Au1's d orbitals hold 9.64 electrons, and dxy + dx²−y² − (dxz + dyz)/2 − dz² is +0.04, with z along the axis of Vzz; Au2's d orbitals hold 9.64 electrons, and dxy + dx²−y² − (dxz + dyz)/2 − dz² is +0.11, with z along the axis of Vzz. These counts move charge from anions to cations, so they compare only between sites with like neighbours, and to about 0.03 electron. A positive imbalance makes Vzz more positive, but uneven p orbitals, which aren't counted, often outweigh it.", "The isomer shift is against a source in Pt, from the density at the nucleus by a straight line that is fitted to the measured shifts of 12 sites. It misses those by nearly a fifth of their range, so the shift isn't given as a value."]}, "run_times": {"this_property": ["r²SCAN single point with electric field gradients (10 atoms, 12×12×12 k-mesh): 42 s on 16 vCPUs (Intel Xeon).", "r²SCAN single point with electric field gradients on a coarser k-mesh as a check (10 atoms, 10×10×10 k-mesh): 70 s on 4 vCPUs (Intel Xeon).", "r²SCAN single point (10 atoms, 432 k-points): 30 s on 16 vCPUs (Intel Xeon).", "Together these used 24 vCPU-minutes."]}}